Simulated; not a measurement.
{"formula": "ZnMoTeO6", "space_group": "P2_12_12", "property": "effective masses", "method": {"name": "r²SCAN+rVV10 without spin–orbit coupling or phonons, as the bare bands' conductivity masses, averaged over each edge's carriers at 300 K", "program": "The DFT code and BoltzTraP2 26.3.1"}, "notes": ["The layers lie in the ab plane.", "A carrier's mass is the harmonic mean over directions.", "The distance to the next band is the least at one k-point, among the states within 0.1 eV of the edge.", "Spin–orbit coupling on its heavy atoms can change the masses markedly.", "Coordinates of k are in the reciprocal axes of the conventional cell.", "The remaining notes are on the crystal's structure and ground state.", "In a wide-gap oxide of Ti, V, Nb, Ta, Mo or W, the gap in r²SCAN+rVV10 is typically 0 to 15% below the measured edge of absorption, by our tests."], "caution": "Some of these results are doubtful; see the notes after them.", "structure": {"cell": {"a": 5.019, "b": 5.241, "c": 8.812}, "sites": [["Zn", "2a", 0, 0, 0.0237], ["Mo", "2b", 0, 0.5, 0.6892], ["Te", "2b", 0, 0.5, 0.2478], ["O", "4c", 0.1523, 0.2845, 0.5722], ["O", "4c", 0.2238, 0.6745, 0.1072], ["O", "4c", 0.2367, 0.1772, 0.2068]], "relaxed_in": "r²SCAN+rVV10", "starting_structure": "a measured one from the Crystallography Open Database"}, "values": {"electron_mass_mₑ": 1.7, "electron_masses_by_direction_mₑ": {"along a": 0.99, "along b": 1.4, "along c": 12}, "electron_mass_within_layers_mₑ": 1.2, "electron_density_of_states_mass_mₑ": 3.3, "effective_density_of_conduction_states_at_300_K_per_cm3": 1.5e+20, "conduction_bottom_at": "near k = (0.48, 0, 0.44)", "distance_to_the_next_conduction_band_eV": 0.0, "hole_mass_mₑ": 4.3, "hole_masses_by_direction_mₑ": {"along c": 2.8, "along b": 4.0, "along a": 10}, "hole_mass_within_layers_mₑ": 5.7, "hole_density_of_states_mass_mₑ": 11, "effective_density_of_valence_states_at_300_K_per_cm3": 9.3e+20, "valence_top_at": "near k = (0.36, 0.42, 0.5)", "distance_to_the_next_valence_band_eV": 0.0}, "ground_state": {"method": "r²SCAN+rVV10", "program": "dft", "energy_above_hull_meV_per_atom": 13, "magnetic_order": "none"}, "notes_on_the_results": {"on_the_method": {"known_error": "We have no test on bands as narrow as its holes', whose masses depend strongly on the functional, and whose real carriers often hop as small polarons, while in our tests the electrons' masses of 12 semiconductors were 8% off HSE06's."}}, "run_times": {"this_property": ["r²SCAN+rVV10 single point with band energies, 6 runs (18 atoms, 48 k-points): from 17 s (bands at 50 k-points) to 73 s (bands at 320 k-points) on 16 vCPUs, summing to 4.5 min.", "r²SCAN+rVV10 single point with band energies (18 atoms, 48 k-points, bands at 2 k-points): 17 s on 4 vCPUs (AMD EPYC).", "BoltzTraP2, band interpolation and Boltzmann transport (18 atoms, 6 bands, 760 irreducible k-points): 30 s on 4 vCPUs (AMD EPYC).", "Together these used 76 vCPU-minutes."]}}